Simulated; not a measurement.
{"formula": "Sc2Ni", "space_group": "Fd-3m", "property": "thermal expansion", "method": {"name": "the quasi-harmonic approximation to first order (Grüneisen's relation), by finite displacements in r²SCAN", "program": "The DFT code for the forces and stresses, with our own scripts for the phonons and their sums", "known_error": "In our test of r²SCAN on 24 metals, mostly elements, which left out unsettled results, the mean coefficient near 300 K was typically 10% from the measured one, and nine in ten were within 27%."}, "notes": ["The remaining notes are on the crystal's structure and ground state.", "A real form can lie above another if it is made at high pressure or temperature. DFT can also misrank two forms, as r²SCAN puts rutile above anatase, and hcp Co above bcc."], "caution": "Some of these results are doubtful; see the notes after them.", "values": {"mean_linear_expansion_at_300_K_1e-6_per_K": null}, "structure": {"origin_choice": 2, "cell": {"a": 12.063}, "sites": [["Sc", "16c", 0, 0, 0], ["Sc", "48f", 0.4389, 0.125, 0.125], ["Ni", "32e", 0.2097, 0.2097, 0.2097]], "relaxed_in": "r²SCAN", "starting_structure": "a calculated one from the Materials Project"}, "ground_state": {"method": "r²SCAN", "program": "dft", "energy_above_hull_meV_per_atom": 16, "magnetic_order": "none"}, "notes_on_the_results": {"notes": ["The expansion isn't settled, since at the wavevectors that were sampled some modes change so steeply with strain that by 300 K the terms which this first-order theory leaves out are large. The mode most at fault lies at 18 cm⁻¹, with 70% of its kinetic energy on Ni, and has a Grüneisen parameter of 33.3. Taken at face value it gives a mean linear coefficient of 21.3 × 10⁻⁶/K. The numbers that follow may be far off, and aren't counted as results. The phonons are frozen waves at one special wavevector, in a supercell of 48 atoms, with the crystal pulled and pushed by up to 0.8%. The wavevectors were chosen from the lattice alone, since none of the learned potentials could guide the choice.", "At 300 K the mean linear coefficient is 21.3 × 10⁻⁶/K. The mean coefficient is 17.5 at 100 K, 20.5 at 200 K, 21.6 at 400 K, 21.8 at 500 K and 22.0 at 700 K. By 1000 K its mean length has changed by over 1.7%, beyond which this first-order theory isn't trusted. At face value, and if the crystal stays solid, it gives 22.3 at 1000 K, 22.5 at 1300 K and an average of 21.9 from 300 to 1000 K, which isn't counted as a result. The modes and the stiffness are kept as at 0 K, so above 300 K a real crystal's coefficient usually rises further than these do.", "At 300 K the coefficient is the mean Grüneisen parameter, 2.60, times the heat capacity, 2.18 J/(K cm³), over three times the bulk modulus, 88.7 GPa by Reuss's bound, all at the volume that zero-point motion gives at 0 K. The first two multiply to the thermal pressure coefficient, by which the pressure rises at fixed volume: 5.66 MPa/K. The full quasi-harmonic approximation, which lets the crystal soften as it swells, runs away by 300 K. Here the full approximation takes each frequency as a straight line in the strain. In our test on seven cubic crystals, a fifth to a third of its rise over the first-order value came from that simplification.", "The lowest third of the modes, at 93 cm⁻¹ on average and with 54% of their kinetic energy on Ni, have a Grüneisen parameter of 5.08, and add 14.1 × 10⁻⁶/K to the mean coefficient. For the middle third (157 cm⁻¹, 60% on Sc) those are 1.37 and 3.7, and for the highest (242 cm⁻¹, 94% on Sc) 1.33 and 3.4. Each parameter may be off by 0.4 or more. The electrons add 0.2 × 10⁻⁶/K to the mean coefficient. No mode at these wavevectors has a negative Grüneisen parameter.", "Zero-point motion changes the static crystal's volume by +0.46%, and warming to 300 K by a further +1.58%, which makes 18.66 Å³ per atom. That takes the bulk modulus from the static crystal's 90.0 GPa to 84.2. The heat capacity at 300 K is 24.1 J/(K·mol of atoms) at constant volume, and 25.3 at constant pressure. Of each, 0.6 is the electrons'.", "The calculated modes' frequencies follow, in cm⁻¹ at the volume of 0 K, with each one's Grüneisen parameter under an even pressure in brackets. At X: 2 × 15 (39), 2 × 70 (1.13), 2 × 71 (4.05), 2 × 74 (1.88), 2 × 88 (1.31), 2 × 97 (1.92), 2 × 101 (1.13), 2 × 114 (3.07), 2 × 114 (1.47), 2 × 114 (2.78), 2 × 122 (1.50), 2 × 130 (1.36), 2 × 132 (1.35), 2 × 132 (1.89), 2 × 142 (1.28), 2 × 144 (1.58), 2 × 145 (1.78), 2 × 153 (1.19), 2 × 154 (1.24), 2 × 158 (1.24), 2 × 165 (1.17), 2 × 177 (1.11), 2 × 185 (1.42), 2 × 194 (1.20), 2 × 197 (0.87), 2 × 213 (1.93), 2 × 214 (1.75), 2 × 227 (1.21), 2 × 229 (1.70), 2 × 242 (1.18), 2 × 245 (1.21), 2 × 248 (1.22), 2 × 252 (1.12), 2 × 274 (1.26), 2 × 278 (1.27), 2 × 279 (1.25).", "In DFT the crystal has no imaginary mode at the wavevectors that were calculated for these numbers, at the volume that it has at rest. The electrons are smeared by 0.25 eV, which can hide an instability that comes from states near the Fermi level. But in the learned potentials PET-OMAD, PET-MAD and PET-OMat, which relax the structure in place of DFT, the crystal has imaginary modes of 16i, 45i and 25i cm⁻¹ at rest or under a slight strain. None of the distortions that DFT tried, which a separate search in learned potentials chose and which were frozen in with nothing relaxed, lowers its energy by as much as 0.3 meV per atom. If it has a very soft mode after all, so few wavevectors miss what that adds. Left out are defects, melting and other changes of phase, and any anharmonicity beyond the modes' shift with strain. In our test the first-order coefficient in plain r²SCAN was 15% too low for Ti, and 11% for Cu.", "A separate calculation of its harmonic spectrum, by frozen waves, found no imaginary mode at its own wavevectors.", "The remaining notes are on the crystal's structure and ground state.", "The crystal lies 16 meV per atom above another structure of this formula, one built by analogy with a form of Sc₂Pt, in space group Pnma."]}, "run_times": {"this_property": ["The learned potential PET-OMAD, relaxation, and quasi-harmonic phonons in supercells (24-atom unit cell): 1.9 min on 4 vCPUs (Intel Xeon).", "The learned potential PET-MAD, relaxation, and quasi-harmonic phonons in supercells (24-atom unit cell): 3.2 min on 4 vCPUs (Intel Xeon).", "The learned potential PET-OMat, relaxation, and quasi-harmonic phonons in supercells (24-atom unit cell): 1.9 min on 4 vCPUs (Intel Xeon).", "The learned potential PET-MAD, search for soft phonons and shears in small supercells, with nothing relaxed (24-atom unit cell, 3 irreducible q-points): 64 s on 4 vCPUs (Intel Xeon).", "The learned potential PET-OMat, search for soft phonons and shears in small supercells, with nothing relaxed (24-atom unit cell, 3 irreducible q-points): 44 s on 4 vCPUs (Intel Xeon).", "r²SCAN single point, 12 runs: from 26 s (24 atoms, 5×5×5 k-mesh) to 59 s (48 atoms, 75 k-points) on 4 vCPUs (Intel Xeon), summing to 7.4 min.", "r²SCAN single point, 17 runs: from 18 s (24 atoms, 6×6×6 k-mesh) to 3.2 min (48 atoms, 36 k-points) on 16 vCPUs, summing to 28 min.", "Together these used 8.6 vCPU-hours."]}}